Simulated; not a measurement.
{"formula": "C22H34O4", "space_group": "P-1", "property": "effective masses", "method": {"name": "r²SCAN+rVV10 without spin–orbit coupling or phonons, as the bare bands' conductivity masses, averaged over each edge's carriers at 300 K", "program": "The DFT code and BoltzTraP2 26.3.1"}, "notes": ["A carrier's mass is the harmonic mean over directions.", "The distance to the next band is the least at one k-point, among the states within 0.1 eV of the edge.", "Coordinates of k are in the reciprocal axes of the conventional cell.", "The remaining notes are on the crystal's structure and ground state.", "In a crystal of molecules, the gap in r²SCAN+rVV10 was typically 35 to 45% narrower than by G₀W₀ in our tests."], "structure": {"cell": {"a": 6.697, "b": 8.183, "c": 9.054, "alpha": 70.45, "beta": 80.52, "gamma": 78.24}, "sites": [["C", "2i", 0.0123, 0.0129, 0.2324], ["C", "2i", 0.0383, 0.1711, 0.6908], ["C", "2i", 0.1009, 0.664, 0.8732], ["C", "2i", 0.1708, 0.8373, 0.7755], ["C", "2i", 0.2266, 0.3199, 0.457], ["C", "2i", 0.2337, 0.2057, 0.7329], ["C", "2i", 0.2744, 0.3697, 0.5943], ["C", "2i", 0.3452, 0.878, 0.838], ["C", "2i", 0.4106, 0.0508, 0.7434], ["C", "2i", 0.4346, 0.7712, 0.9645], ["C", "2i", 0.4839, 0.4233, 0.5746], ["H", "2i", 0.0285, 0.353, 0.1766], ["H", "2i", 0.0506, 0.6599, 0.9952], ["H", "2i", 0.0926, 0.736, 0.2784], ["H", "2i", 0.0829, 0.0218, 0.1123], ["H", "2i", 0.1282, 0.0327, 0.2946], ["H", "2i", 0.1343, 0.819, 0.572], ["H", "2i", 0.1714, 0.4342, 0.3603], ["H", "2i", 0.158, 0.4804, 0.6088], ["H", "2i", 0.2247, 0.5543, 0.8725], ["H", "2i", 0.2025, 0.2344, 0.845], ["H", "2i", 0.3603, 0.2431, 0.4102], ["H", "2i", 0.3895, 0.6453, 0.0328], ["H", "2i", 0.3955, 0.6879, 0.4291], ["H", "2i", 0.4693, 0.0467, 0.6241], ["H", "2i", 0.4405, 0.192, -0.0025], ["H", "2i", 0.4636, 0.9283, 0.2057], ["H", "2i", 0.5023, 0.5392, 0.3225], ["O", "2i", 0.0659, 0.2145, 0.5208], ["O", "2i", 0.2487, 0.8308, 0.6202]], "relaxed_in": "r²SCAN+rVV10", "starting_structure": "a measured one from the Crystallography Open Database"}, "values": {"electron_mass_mₑ": 6.3, "electron_masses_by_direction_mₑ": {"at 26° from [1−11]": 3.8, "at 7° from b": 6.4, "at 17° from [10−1]": 19}, "electron_density_of_states_mass_mₑ": 5.9, "effective_density_of_conduction_states_at_300_K_per_cm3": 3.6e+20, "conduction_bottom_at": "zone-boundary point k = (0, 0, 0.5)", "distance_to_the_next_conduction_band_eV": 0.04, "hole_mass_mₑ": 6.5, "hole_masses_by_direction_mₑ": {"at 15° from the normal to the ac plane": 3.1, "at 28° from [11−1]": 9.2, "at 18° from c": 28}, "hole_density_of_states_mass_mₑ": 7.4, "effective_density_of_valence_states_at_300_K_per_cm3": 5.1e+20, "valence_top_at": "zone-boundary point k = (0, 0.5, 0)", "distance_to_the_next_valence_band_eV": 0.09}, "ground_state": {"method": "r²SCAN+rVV10", "program": "dft", "energy_above_hull_meV_per_atom": 139, "magnetic_order": "none"}, "notes_on_the_results": {"notes": ["The remaining notes are on the crystal's structure and ground state.", "Its volume ends 6% smaller than in the measured structure from which it began. The calculation leaves out thermal and zero-point expansion."], "on_the_method": {"known_error": "We have no test on crystals of molecules or on bands as narrow as its electrons' and holes', whose masses depend strongly on the functional, and whose real carriers often hop as small polarons."}}, "run_times": {"this_property": ["r²SCAN+rVV10 single point with band energies, 5 runs (60 atoms, 24 k-points): from 10 s (bands at 14 k-points) to 34 s (bands at 320 k-points) on 16 vCPUs (AMD EPYC), summing to 1.8 min.", "BoltzTraP2, band interpolation and Boltzmann transport (60 atoms, 4 bands, 337 irreducible k-points): 3 s on 4 vCPUs (AMD EPYC).", "Together these used 30 vCPU-minutes."]}}